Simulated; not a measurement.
{"material": "amorphous SiO₂/largely crystalline HfO₂ with an oxide layer of 75% P and 25% Y", "family": "dipole layers between amorphous silica and largely crystalline hafnia", "design": {"dopant": "P", "codopant": "Y", "share": 25}, "added_cations_1e14_per_cm2": {"P": 5.44, "Y": 1.81}, "method": "Learned potentials made this structure. NEP89 quenched the two films, and PET-MAD relaxed them, and then, with every mass set to 25 u, melted the middle of the stack at 5000 K, held it at 3200 K for 4.5 ps, cooled it to 1400 K in 9 ps and then to 100 K, and relaxed it. r²SCAN at 500 eV (PAW, Γ point, dipole correction) then relaxed it for up to 12 steps, towards 0.12 eV/Å. Atoms tagged 0 stayed where the potentials put them, and those tagged 2 moved as one body. The undoped stacks' and crystalline oxides' values were calculated beforehand in the DFT code, with the same PAW files. A threshold shift is the vacuum step of a blank, which is the same stack with a layer of HfO₂, less this stack's. Each film's order is measured by the strongest Bragg peak of its outermost 12 cations, which is 1 in a perfect crystal. With only that many atoms, even a glass has a sizeable peak by chance. They are mostly atoms that are held during the melt, so either film can be less ordered nearer the layer. A cell counts only if a chain of bonds to oxygen joins the silica to the hafnia. By our own rule, a bond is within 1.25 times the sum of two covalent radii, or 3.1 Å for Ag, Cd, Hg, Tl, Pb, Bi and Po. This test wasn't applied to the blank's cells, or to those of the check against measurements. In trials with P alone, no chain of bonds joined the silica to the hafnia in 3 of 16 cells. The shift of such a cell is that of two separate faces with the oxide between them, and not of a bonded gate stack.", "check_against_measurements": "This method missed its check: for six elements, differences between mean shifts were 0.32 V off, where 0.25 was allowed and predicting no change gives 0.44. That supports a large change's direction, and not its size. The other quantities are unchecked. No measured shift was compared for P. Measured with Y alone, in other stacks: −0.14 V for 0.1 nm of its oxide, and −0.22 V for 0.7 nm (Zheng et al., IEEE Transactions on Electron Devices, 2022).", "limits": "There is no silicon channel, gate metal or fixed charge, and the layer was put at the interface by hand. The potentials have no explicit long-range electrostatics. PET-MAD's energies favour large dipoles more than r²SCAN's do, so it probably exaggerates differences between layers. The slab's free faces can set its gap. The melt's height is fixed by an assumed volume for each oxide, which the added thickness mostly repeats.", "zero_of_the_shifts": "The blank only adds HfO₂ to HfO₂, which should shift nothing, yet its vacuum step lies 0.26 ± 0.05 V from that of the stack with no layer, for an unknown cause. So the zero of these shifts is unsure by about that much, and those from the blank were mostly more negative than the measured ones.", "threshold_shift_of_all_cells_V": {"mean": -0.42, "standard_error": 0.111, "cells": 114, "mean_from_the_stack_with_no_layer": -0.139}, "r2SCAN": {"vacuum_step_hafnia_less_silica_eV": -0.834, "slab_gap_eV": 4.119, "highest_filled_state_shares": {"O": 0.95, "Si": 0.0, "Hf": 0.04, "Y": 0.0, "P": 0.0}, "lowest_empty_state_shares": {"O": 0.39, "Si": 0.0, "Hf": 0.6, "Y": 0.0, "P": 0.01}, "threshold_shift_V": -0.846, "largest_force_left_eV_per_angstrom": 0.077, "dopants": {"P": {"effective_coordination_number": 3.9, "oxygen_bond_angstrom": 1.532, "share_of_its_oxygens_on_Si": 0.22, "share_of_its_oxygens_on_Hf": 0.57}, "Y": {"effective_coordination_number": 4.49, "oxygen_bond_angstrom": 2.202, "share_of_its_oxygens_on_Si": 0.55, "share_of_its_oxygens_on_Hf": 0.18}}, "strongest_Bragg_peak_of_the_outermost": {"Hf": 1.0, "Si": 0.45}, "fewest_bonds_to_cut_to_part_the_films": 7, "Si_O_Si_bridges": 43, "oxygens_on_one_Si": 10, "O_O_bonds": 0}, "structure_from_the_learned_potentials": {"cell_angstrom": [10.5, 10.5, 30.0], "elements": "O O Si O O Si O Si Si O O O Si O O O O O O O O O O Si O O O O O Si Si O Si Si O O O O Si O O O O Si Si O Si Si Si O O Si Si O Si O O O Si O O O Si O Si O O Si O O O Si O O Hf O O O Hf O Hf O O O O O O Hf O O Hf O O O O O Hf O Hf O Hf O Hf O Hf Hf O Hf Hf Hf O Hf O O Hf O O Hf O Hf O Hf O O O O O O O O Hf Hf O Hf O O O O Hf O Hf O O O O O O O O O O Y P P O O O Y P P O O O O P O O O P O", "tags": "10111001000001111011110001100110010111100010001010000010110100100001101012122121121112211211112112221122221222212121212211221221111211122221121211111111111111111111111111", "positions_angstrom": [[10.226, 9.654, 14.192], [4.267, 9.809, 8.695], [2.681, 2.707, 10.403], [0.397, 2.368, 16.523], [1.815, 3.045, 11.726], [1.011, 0.326, 6.647], [6.202, 9.382, 6.774], [1.378, 2.268, 13.066], [4.406, 6.244, 7.116], [1.91, 1.123, 5.546], [3.037, 5.492, 7.507], [6.726, 3.792, 5.086], [10.164, 8.204, 6.535], [1.152, 6.805, 10.029], [0.259, 3.106, 13.887], [3.336, 7.848, 14.714], [8.386, 3.931, 11.261], [7.624, 4.59, 7.505], [2.428, 9.095, 10.246], [7.606, 9.923, 14.494], [0.464, 8.723, 11.86], [2.511, 1.165, 9.927], [8.337, 10.475, 7.765], [10.288, 6.881, 9.076], [7.386, 8.302, 8.813], [2.171, 3.81, 9.312], [7.435, 8.798, 11.354], [5.408, 3.419, 7.368], [9.9, 5.67, 8.07], [0.734, 9.854, 12.985], [9.024, 10.318, 15.06], [10.489, 1.35, 7.353], [3.357, 1.663, 6.073], [1.646, 7.958, 11.042], [8.288, 2.269, 6.433], [2.558, 1.995, 14.109], [6.934, 6.221, 10.862], [7.636, 5.461, 13.42], [7.658, 7.62, 10.312], [9.252, 4.658, 5.583], [2.946, 2.609, 7.354], [0.332, 9.541, 5.922], [2.708, 7.465, 12.259], [2.288, 4.052, 7.682], [7.985, 3.82, 6.114], [8.599, 2.178, 9.069], [7.748, 2.807, 10.289], [4.647, 9.438, 7.154], [2.786, 10.258, 9.205], [0.233, 6.815, 5.9], [1.908, 10.267, 7.872], [6.268, 4.406, 8.358], [8.918, 1.454, 7.671], [4.84, 5.424, 5.75], [5.497, 2.555, 11.851], [10.433, 8.205, 8.149], [5.933, 4.045, 12.238], [6.475, 3.62, 9.692], [7.622, 9.087, 7.428], [9.183, 7.086, 10.199], [4.16, 0.255, 6.3], [5.475, 5.844, 8.325], [9.97, 2.763, 15.236], [4.175, 7.852, 6.906], [10.364, 5.351, 6.538], [8.543, 8.26, 6.375], [1.026, 4.237, 6.681], [7.267, 5.016, 11.962], [8.407, 6.426, 15.873], [4.233, 2.712, 5.156], [6.858, 1.727, 11.214], [5.255, 3.833, 5.772], [9.847, 5.488, 17.694], [6.742, 0.764, 24.853], [5.434, 2.471, 20.572], [6.745, 4.263, 24.863], [1.49, 0.762, 24.854], [3.002, 6.331, 18.939], [2.786, 9.504, 24.485], [5.399, 7.824, 21.258], [6.586, 6.052, 20.703], [9.512, 2.511, 23.094], [0.766, 8.12, 17.364], [8.369, 0.005, 20.575], [9.477, 9.832, 16.566], [9.183, 7.763, 24.906], [6.79, 6.01, 22.901], [2.095, 5.871, 20.839], [3.126, 4.186, 20.847], [6.786, 9.513, 22.896], [9.38, 6.771, 19.723], [0.573, 4.195, 21.29], [1.927, 4.043, 17.601], [5.663, 4.304, 21.282], [6.791, 2.52, 22.899], [5.5, 9.611, 19.142], [9.444, 1.192, 19.643], [1.538, 6.008, 22.901], [2.788, 2.507, 24.487], [6.742, 7.764, 24.855], [6.735, 9.415, 20.782], [7.895, 7.745, 20.758], [8.038, 9.51, 24.48], [4.258, 9.506, 23.094], [0.124, 0.761, 23.38], [8.039, 2.509, 24.484], [2.81, 7.824, 20.985], [8.039, 6.01, 24.487], [2.787, 6.005, 24.489], [0.124, 7.76, 23.381], [3.932, 7.757, 24.912], [4.151, 0.452, 18.296], [3.936, 4.256, 24.913], [3.599, 1.774, 19.951], [5.373, 7.758, 23.384], [5.696, 6.536, 19.049], [4.261, 6.008, 23.101], [4.343, 1.827, 14.954], [1.49, 7.757, 24.857], [0.127, 4.261, 23.384], [4.662, 0.511, 16.369], [1.483, 9.339, 20.707], [9.183, 0.758, 24.905], [9.51, 9.512, 23.088], [5.78, 1.964, 18.547], [3.931, 0.752, 24.907], [1.541, 2.517, 22.9], [2.819, 9.657, 19.183], [0.764, 2.355, 18.985], [0.577, 0.816, 21.114], [4.242, 7.851, 19.33], [5.378, 4.26, 23.388], [0.144, 7.906, 21.123], [1.84, 2.714, 20.853], [4.099, 8.2, 17.142], [4.263, 2.51, 23.1], [1.537, 9.508, 22.898], [9.186, 4.258, 24.907], [5.372, 0.758, 23.382], [0.716, 6.031, 19.474], [1.502, 6.056, 17.545], [1.494, 4.26, 24.862], [8.261, 5.275, 20.079], [9.511, 6.01, 23.097], [5.672, 0.693, 21.336], [4.668, 8.954, 12.89], [4.245, 2.695, 10.847], [2.59, 1.64, 17.36], [5.446, 6.749, 15.523], [3.136, 6.049, 16.285], [9.077, 1.453, 15.008], [6.542, 10.076, 12.693], [10.077, 8.996, 17.714], [4.101, 7.18, 16.02], [5.188, 3.45, 15.3], [0.691, 0.882, 12.51], [7.647, 2.643, 19.846], [6.73, 4.989, 15.358], [7.263, 2.542, 18.314], [3.33, 8.456, 13.313], [8.945, 8.165, 18.293], [0.016, 10.038, 18.813], [5.234, 1.51, 13.089], [8.322, 1.491, 17.881], [1.473, 2.618, 17.608], [2.314, 9.623, 13.449], [7.168, 3.761, 17.477], [9.108, 4.088, 15.64], [9.583, 5.566, 16.176], [0.472, 5.828, 15.616]]}, "structure_after_r2SCAN": {"cell_angstrom": [10.5, 10.5, 30.0], "elements": "O O Si O O Si O Si Si O O O Si O O O O O O O O O O Si O O O O O Si Si O Si Si O O O O Si O O O O Si Si O Si Si Si O O Si Si O Si O O O Si O O O Si O Si O O Si O O O Si O O Hf O O O Hf O Hf O O O O O O Hf O O Hf O O O O O Hf O Hf O Hf O Hf O Hf Hf O Hf Hf Hf O Hf O O Hf O O Hf O Hf O Hf O O O O O O O O Hf Hf O Hf O O O O Hf O Hf O O O O O O O O O O Y P P O O O Y P P O O O O P O O O P O", "tags": "10111001000001111011110001100110010111100010001010000010110100100001101012122121121112211211112112221122221222212121212211221221111211122221121211111111111111111111111111", "positions_angstrom": [[10.104, 9.891, 14.005], [4.267, 9.809, 8.695], [2.692, 2.723, 10.373], [0.376, 2.581, 16.312], [1.85, 3.169, 11.666], [1.011, 0.326, 6.647], [6.202, 9.382, 6.774], [1.275, 2.423, 12.96], [4.406, 6.244, 7.116], [1.91, 1.123, 5.546], [3.037, 5.492, 7.507], [6.726, 3.792, 5.086], [10.164, 8.204, 6.535], [1.126, 6.818, 10.046], [0.2, 3.368, 13.715], [3.261, 8.352, 14.671], [8.368, 3.94, 11.229], [7.624, 4.59, 7.505], [2.436, 9.078, 10.212], [7.529, 10.156, 14.447], [0.341, 8.908, 11.677], [2.504, 1.169, 9.931], [8.337, 10.475, 7.765], [10.288, 6.881, 9.076], [7.386, 8.302, 8.813], [2.161, 3.816, 9.288], [7.394, 8.796, 11.36], [5.408, 3.419, 7.368], [9.9, 5.67, 8.07], [0.594, 10.071, 12.78], [8.962, 10.615, 14.913], [10.489, 1.35, 7.353], [3.357, 1.663, 6.073], [1.55, 8.03, 11.02], [8.288, 2.269, 6.433], [2.388, 2.048, 14.033], [6.903, 6.218, 10.781], [7.617, 5.534, 13.329], [7.644, 7.629, 10.308], [9.252, 4.658, 5.583], [2.946, 2.609, 7.354], [0.332, 9.541, 5.922], [2.523, 7.58, 12.315], [2.288, 4.052, 7.682], [7.985, 3.82, 6.114], [8.599, 2.178, 9.069], [7.731, 2.795, 10.287], [4.647, 9.438, 7.154], [2.786, 10.263, 9.205], [0.233, 6.815, 5.9], [1.908, 10.267, 7.872], [6.268, 4.406, 8.358], [8.918, 1.454, 7.671], [4.84, 5.424, 5.75], [5.458, 2.588, 11.851], [10.433, 8.205, 8.149], [5.919, 4.078, 12.194], [6.466, 3.595, 9.67], [7.622, 9.087, 7.428], [9.165, 7.08, 10.186], [4.16, 0.255, 6.3], [5.475, 5.844, 8.325], [9.907, 3.046, 15.07], [4.175, 7.852, 6.906], [10.364, 5.351, 6.538], [8.543, 8.26, 6.375], [1.026, 4.237, 6.681], [7.25, 5.038, 11.895], [8.224, 6.72, 15.597], [4.233, 2.712, 5.156], [6.824, 1.738, 11.224], [5.255, 3.833, 5.772], [9.685, 5.914, 17.423], [6.702, 1.044, 24.652], [5.6, 2.741, 20.414], [6.705, 4.544, 24.662], [1.45, 1.042, 24.653], [2.787, 6.789, 18.711], [2.746, 9.785, 24.284], [5.376, 8.126, 21.062], [6.519, 6.342, 20.521], [9.472, 2.792, 22.893], [0.69, 8.448, 17.267], [8.332, 0.359, 20.382], [9.536, 10.226, 16.399], [9.143, 8.044, 24.705], [6.75, 6.291, 22.7], [1.914, 6.277, 20.614], [3.001, 4.654, 20.65], [6.746, 9.794, 22.695], [9.285, 7.032, 19.403], [0.464, 4.418, 21.095], [1.786, 4.394, 17.273], [5.591, 4.587, 21.084], [6.751, 2.8, 22.698], [5.474, 9.881, 18.963], [9.473, 1.55, 19.536], [1.498, 6.288, 22.7], [2.748, 2.788, 24.286], [6.702, 8.045, 24.654], [6.728, 9.698, 20.583], [7.86, 8.017, 20.516], [7.998, 9.791, 24.279], [4.218, 9.787, 22.893], [0.084, 1.042, 23.179], [7.999, 2.79, 24.283], [2.785, 8.168, 20.814], [7.999, 6.291, 24.286], [2.747, 6.286, 24.288], [0.084, 8.041, 23.18], [3.892, 8.038, 24.71], [4.175, 0.791, 18.18], [3.896, 4.536, 24.712], [3.706, 2.215, 19.768], [5.333, 8.038, 23.183], [5.524, 6.727, 18.898], [4.221, 6.288, 22.9], [4.162, 2.042, 14.947], [1.45, 8.038, 24.656], [0.087, 4.541, 23.183], [4.686, 0.719, 16.274], [1.437, 9.644, 20.504], [9.143, 1.038, 24.704], [9.47, 9.792, 22.887], [5.882, 2.182, 18.372], [3.891, 1.033, 24.706], [1.501, 2.798, 22.699], [2.785, 10.057, 19.036], [0.88, 2.618, 18.758], [0.548, 1.128, 20.935], [4.196, 8.152, 19.154], [5.338, 4.54, 23.187], [0.163, 8.102, 20.856], [1.878, 3.084, 20.668], [4.136, 8.446, 17.0], [4.223, 2.791, 22.899], [1.497, 9.789, 22.696], [9.146, 4.539, 24.706], [5.332, 1.038, 23.18], [0.557, 6.135, 19.225], [1.355, 6.391, 17.313], [1.454, 4.541, 24.661], [8.15, 5.564, 19.8], [9.471, 6.291, 22.896], [5.636, 0.938, 21.146], [4.521, 9.106, 12.644], [4.257, 2.713, 10.786], [2.693, 2.072, 17.055], [5.296, 6.987, 15.238], [2.994, 6.401, 16.059], [8.992, 1.749, 14.812], [6.467, 10.129, 12.653], [10.01, 9.357, 17.568], [4.019, 7.483, 15.844], [5.021, 3.68, 15.184], [0.512, 1.106, 12.319], [7.688, 2.981, 19.654], [6.575, 5.198, 15.216], [7.313, 2.828, 18.113], [3.194, 8.704, 13.186], [8.825, 8.561, 18.076], [-0.03, 10.36, 18.684], [5.136, 1.603, 13.105], [8.423, 1.844, 17.702], [1.476, 2.935, 17.347], [2.19, 9.88, 13.192], [7.139, 4.034, 17.271], [9.084, 4.388, 15.48], [9.443, 5.93, 15.898], [0.316, 6.261, 15.349]]}, "notes_on_the_results": {"note": "This is one small cell. Its step scatters from cell to cell by 0.6 to 1.2 V, depending on the layer, so only the mean of many is a prediction. A state's shares are as the DFT code divides it among the atoms, and another division would give other shares. In 26 of the 114 cells in the mean, cutting 3 bonds or fewer would part the two films. The other 88 have a mean shift of −0.44 ± 0.13 V."}, "run_times": ["melt and quench of 2 cells with the learned potential PET-MAD, 64 runs (170 atoms): 2,610 to 5,539 s each on 4 vCPUs (AMD EPYC, Intel Xeon).", "r²SCAN relaxation, 128 runs (170 atoms): 126 to 662 s each on 16 vCPUs (AMD EPYC, Intel Xeon).", "HSE06 single point, 3 runs (170 atoms): 481 to 887 s each on 16 vCPUs (AMD EPYC, Intel Xeon)."]}